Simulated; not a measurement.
{"series": "dissociative adsorption, as the cover of the other sites changes (reaction: Si₂H₆(g) → SiH₃* + SiH₃*; crystal: Si; face: (001)-2×1; at the two atoms of one dimer (bare Si and bare Si))", "what_changes": "the cover of the other sites", "about": "These values are gathered from the members' own records, and the series may have further members that aren't given here. A pair of members is compared in the methods that have both. The methods disagree on it if two put it in opposite orders, each by more than any stated margin, and it's otherwise too close to tell if one is within that margin. Signs are counted likewise. A percentage is null where the mean size is within the margin. Agreement between methods doesn't show that they're right.", "quantities": [{"quantity": "the barrier from the lowest earlier minimum on the surface to the saddle, in eV", "methods_and_checks": ["Plane-wave PAW DFT on slabs in the DFT code, with no zero-point terms. A learned potential proposed the structures, r²SCAN+rVV10 converged them, and any other method is a single point on those. This sort of step missed our check against measurements. Against 3 measured activation energies of hydrides' and HCl's sticking on Si(001) and Ge(001), with zero-point terms added and the lowest of our mechanisms for each, r²SCAN+rVV10 was off by 0.33 eV on average (98% of their mean size), and too low in each. On the same structures the error was 0.26 eV (77%) in HSE06-D3(BJ), 0.21 eV (62%) in rev-vdW-DF2, 0.19 eV (57%) in RPBE. An apparent activation energy of sticking is only a rough measure of the saddle's energy from the gas. RPBE has no dispersion term, so can put a state that dispersion binds, as it does a large adsorbed molecule, far too high. The methods' agreement is therefore also counted without it. A value “on a cluster” is a hybrid's on the slab, corrected to the named method on a cluster that is cut from it, and so isn't independent of that hybrid's."], "members": [{"member": "Br", "r²SCAN+rVV10": 0.72, "CCSD(T) on a cluster": 0.88, "HSE06-D3(BJ)": 0.72, "rev-vdW-DF2": 0.74, "RPBE": 0.89, "ωB97M-V on a cluster": 0.86}, {"member": "Cl", "r²SCAN+rVV10": 0.47, "CCSD(T) on a cluster": 0.49, "HSE06-D3(BJ)": 0.4, "rev-vdW-DF2": 0.47, "RPBE": 0.82, "ωB97M-V on a cluster": 0.45}, {"member": "H", "r²SCAN+rVV10": 0.53, "CCSD(T) on a cluster": 0.74, "HSE06-D3(BJ)": 0.59, "rev-vdW-DF2": 0.53, "RPBE": 0.53, "ωB97M-V on a cluster": 0.77}], "agreement": {"margin": 0.03, "all methods but CCSD(T) on a cluster and RPBE and ωB97M-V on a cluster": {"on_each_member's_sign": {"agree": 3, "disagree": 0}, "on_each_pair's_order": {"agree": 3, "disagree": 0}}, "all methods": {"on_each_member's_sign": {"agree": 3, "disagree": 0}, "on_each_pair's_order": {"agree": 2, "disagree": 1}}, "HSE06-D3(BJ) against r²SCAN+rVV10": {"on_each_member's_sign": {"agree": 3, "disagree": 0}, "on_each_pair's_order": {"agree": 3, "disagree": 0}, "mean_difference": -0.00333, "mean_absolute_difference_as_percent_of_the_mean_size": 7.6, "mean_absolute_difference_in_changes_between_members_as_percent_of_their_mean_size": 52.0}, "rev-vdW-DF2 against r²SCAN+rVV10": {"on_each_member's_sign": {"agree": 3, "disagree": 0}, "on_each_pair's_order": {"agree": 3, "disagree": 0}, "mean_difference": 0.00667, "mean_absolute_difference_as_percent_of_the_mean_size": 1.2, "mean_absolute_difference_in_changes_between_members_as_percent_of_their_mean_size": 8.0}, "CCSD(T) on a cluster against r²SCAN+rVV10": {"on_each_member's_sign": {"agree": 3, "disagree": 0}, "on_each_pair's_order": {"agree": 3, "disagree": 0}, "mean_difference": 0.13, "mean_absolute_difference_as_percent_of_the_mean_size": 22.7, "mean_absolute_difference_in_changes_between_members_as_percent_of_their_mean_size": 76.0}, "RPBE against r²SCAN+rVV10": {"on_each_member's_sign": {"agree": 3, "disagree": 0}, "on_each_pair's_order": {"agree": 2, "disagree": 1}, "mean_difference": 0.173, "mean_absolute_difference_as_percent_of_the_mean_size": 30.2, "mean_absolute_difference_in_changes_between_members_as_percent_of_their_mean_size": 140.0}, "ωB97M-V on a cluster against r²SCAN+rVV10": {"on_each_member's_sign": {"agree": 3, "disagree": 0}, "on_each_pair's_order": {"agree": 3, "disagree": 0}, "mean_difference": 0.12, "mean_absolute_difference_as_percent_of_the_mean_size": 23.3, "mean_absolute_difference_in_changes_between_members_as_percent_of_their_mean_size": 104.0}}}, {"quantity": "the largest rise on the whole way from the reactants to the products, any desorption included, in eV", "methods_and_checks": ["Plane-wave PAW DFT on slabs in the DFT code, with no zero-point terms. A learned potential proposed the structures, r²SCAN+rVV10 converged them, and any other method is a single point on those. This sort of step missed our check against measurements. Against 3 measured activation energies of hydrides' and HCl's sticking on Si(001) and Ge(001), with zero-point terms added and the lowest of our mechanisms for each, r²SCAN+rVV10 was off by 0.33 eV on average (98% of their mean size), and too low in each. On the same structures the error was 0.26 eV (77%) in HSE06-D3(BJ), 0.21 eV (62%) in rev-vdW-DF2, 0.19 eV (57%) in RPBE. An apparent activation energy of sticking is only a rough measure of the saddle's energy from the gas. RPBE has no dispersion term, so can put a state that dispersion binds, as it does a large adsorbed molecule, far too high. The methods' agreement is therefore also counted without it. A value “on a cluster” is a hybrid's on the slab, corrected to the named method on a cluster that is cut from it, and so isn't independent of that hybrid's."], "members": [{"member": "Br", "r²SCAN+rVV10": 0.72, "CCSD(T) on a cluster": 0.88, "HSE06-D3(BJ)": 0.72, "rev-vdW-DF2": 0.74, "RPBE": 1.15, "ωB97M-V on a cluster": 0.86}, {"member": "Cl", "r²SCAN+rVV10": 0.47, "CCSD(T) on a cluster": 0.49, "HSE06-D3(BJ)": 0.4, "rev-vdW-DF2": 0.47, "RPBE": 0.86, "ωB97M-V on a cluster": 0.45}, {"member": "H", "r²SCAN+rVV10": 0.53, "CCSD(T) on a cluster": 0.74, "HSE06-D3(BJ)": 0.59, "rev-vdW-DF2": 0.53, "RPBE": 0.67, "ωB97M-V on a cluster": 0.77}], "agreement": {"margin": 0.03, "all methods but CCSD(T) on a cluster and RPBE and ωB97M-V on a cluster": {"on_each_member's_sign": {"agree": 3, "disagree": 0}, "on_each_pair's_order": {"agree": 3, "disagree": 0}}, "all methods": {"on_each_member's_sign": {"agree": 3, "disagree": 0}, "on_each_pair's_order": {"agree": 2, "disagree": 1}}, "HSE06-D3(BJ) against r²SCAN+rVV10": {"on_each_member's_sign": {"agree": 3, "disagree": 0}, "on_each_pair's_order": {"agree": 3, "disagree": 0}, "mean_difference": -0.00333, "mean_absolute_difference_as_percent_of_the_mean_size": 7.6, "mean_absolute_difference_in_changes_between_members_as_percent_of_their_mean_size": 52.0}, "rev-vdW-DF2 against r²SCAN+rVV10": {"on_each_member's_sign": {"agree": 3, "disagree": 0}, "on_each_pair's_order": {"agree": 3, "disagree": 0}, "mean_difference": 0.00667, "mean_absolute_difference_as_percent_of_the_mean_size": 1.2, "mean_absolute_difference_in_changes_between_members_as_percent_of_their_mean_size": 8.0}, "CCSD(T) on a cluster against r²SCAN+rVV10": {"on_each_member's_sign": {"agree": 3, "disagree": 0}, "on_each_pair's_order": {"agree": 3, "disagree": 0}, "mean_difference": 0.13, "mean_absolute_difference_as_percent_of_the_mean_size": 22.7, "mean_absolute_difference_in_changes_between_members_as_percent_of_their_mean_size": 76.0}, "RPBE against r²SCAN+rVV10": {"on_each_member's_sign": {"agree": 3, "disagree": 0}, "on_each_pair's_order": {"agree": 2, "disagree": 1}, "mean_difference": 0.32, "mean_absolute_difference_as_percent_of_the_mean_size": 55.8, "mean_absolute_difference_in_changes_between_members_as_percent_of_their_mean_size": 116.0}, "ωB97M-V on a cluster against r²SCAN+rVV10": {"on_each_member's_sign": {"agree": 3, "disagree": 0}, "on_each_pair's_order": {"agree": 3, "disagree": 0}, "mean_difference": 0.12, "mean_absolute_difference_as_percent_of_the_mean_size": 23.3, "mean_absolute_difference_in_changes_between_members_as_percent_of_their_mean_size": 104.0}}}, {"quantity": "the saddle's energy from the gas, in eV", "methods_and_checks": ["Plane-wave PAW DFT on slabs in the DFT code, with no zero-point terms. A learned potential proposed the structures, r²SCAN+rVV10 converged them, and any other method is a single point on those. This sort of step missed our check against measurements. Against 3 measured activation energies of hydrides' and HCl's sticking on Si(001) and Ge(001), with zero-point terms added and the lowest of our mechanisms for each, r²SCAN+rVV10 was off by 0.33 eV on average (98% of their mean size), and too low in each. On the same structures the error was 0.26 eV (77%) in HSE06-D3(BJ), 0.21 eV (62%) in rev-vdW-DF2, 0.19 eV (57%) in RPBE. An apparent activation energy of sticking is only a rough measure of the saddle's energy from the gas. RPBE has no dispersion term, so can put a state that dispersion binds, as it does a large adsorbed molecule, far too high. The methods' agreement is therefore also counted without it. A value “on a cluster” is a hybrid's on the slab, corrected to the named method on a cluster that is cut from it, and so isn't independent of that hybrid's."], "members": [{"member": "Br", "r²SCAN+rVV10": 0.12, "CCSD(T) on a cluster": 0.23, "HSE06-D3(BJ)": -0.08, "rev-vdW-DF2": 0.16, "RPBE": 1.15, "ωB97M-V on a cluster": 0.13}, {"member": "Cl", "r²SCAN+rVV10": -0.19, "CCSD(T) on a cluster": -0.18, "HSE06-D3(BJ)": -0.44, "rev-vdW-DF2": -0.21, "RPBE": 0.86, "ωB97M-V on a cluster": -0.31}, {"member": "H", "r²SCAN+rVV10": 0.07, "CCSD(T) on a cluster": 0.29, "HSE06-D3(BJ)": -0.05, "rev-vdW-DF2": 0.1, "RPBE": 0.67, "ωB97M-V on a cluster": 0.21}], "agreement": {"margin": 0.03, "all methods but CCSD(T) on a cluster and RPBE and ωB97M-V on a cluster": {"on_each_member's_sign": {"agree": 1, "disagree": 2}, "on_each_pair's_order": {"agree": 2, "disagree": 0, "too_close_to_tell": 1}}, "all methods": {"on_each_member's_sign": {"agree": 0, "disagree": 3}, "on_each_pair's_order": {"agree": 1, "disagree": 2}}, "HSE06-D3(BJ) against r²SCAN+rVV10": {"on_each_member's_sign": {"agree": 1, "disagree": 2}, "on_each_pair's_order": {"agree": 2, "disagree": 0, "too_close_to_tell": 1}, "mean_difference": -0.19, "mean_absolute_difference_as_percent_of_the_mean_size": 150.0, "mean_absolute_difference_in_changes_between_members_as_percent_of_their_mean_size": 41.9}, "rev-vdW-DF2 against r²SCAN+rVV10": {"on_each_member's_sign": {"agree": 3, "disagree": 0}, "on_each_pair's_order": {"agree": 3, "disagree": 0}, "mean_difference": 0.0167, "mean_absolute_difference_as_percent_of_the_mean_size": 23.7, "mean_absolute_difference_in_changes_between_members_as_percent_of_their_mean_size": 19.4}, "CCSD(T) on a cluster against r²SCAN+rVV10": {"on_each_member's_sign": {"agree": 3, "disagree": 0}, "on_each_pair's_order": {"agree": 2, "disagree": 1}, "mean_difference": 0.113, "mean_absolute_difference_as_percent_of_the_mean_size": 89.5, "mean_absolute_difference_in_changes_between_members_as_percent_of_their_mean_size": 67.7}, "RPBE against r²SCAN+rVV10": {"on_each_member's_sign": {"agree": 2, "disagree": 1}, "on_each_pair's_order": {"agree": 2, "disagree": 1}, "mean_difference": 0.893, "mean_absolute_difference_as_percent_of_the_mean_size": 705.3, "mean_absolute_difference_in_changes_between_members_as_percent_of_their_mean_size": 145.2}, "ωB97M-V on a cluster against r²SCAN+rVV10": {"on_each_member's_sign": {"agree": 3, "disagree": 0}, "on_each_pair's_order": {"agree": 2, "disagree": 1}, "mean_difference": 0.01, "mean_absolute_difference_as_percent_of_the_mean_size": 71.1, "mean_absolute_difference_in_changes_between_members_as_percent_of_their_mean_size": 83.9}}}, {"quantity": "the adsorption energy, in eV", "methods_and_checks": ["Plane-wave PAW DFT on slabs in the DFT code, with no zero-point terms. A learned potential proposed the structures, r²SCAN+rVV10 converged them, and any other method is a single point on those. This sort of step missed our check against measurements. Against 3 measured activation energies of hydrides' and HCl's sticking on Si(001) and Ge(001), with zero-point terms added and the lowest of our mechanisms for each, r²SCAN+rVV10 was off by 0.33 eV on average (98% of their mean size), and too low in each. On the same structures the error was 0.26 eV (77%) in HSE06-D3(BJ), 0.21 eV (62%) in rev-vdW-DF2, 0.19 eV (57%) in RPBE. An apparent activation energy of sticking is only a rough measure of the saddle's energy from the gas. RPBE has no dispersion term, so can put a state that dispersion binds, as it does a large adsorbed molecule, far too high. The methods' agreement is therefore also counted without it. A value “on a cluster” is a hybrid's on the slab, corrected to the named method on a cluster that is cut from it, and so isn't independent of that hybrid's."], "members": [{"member": "Br", "r²SCAN+rVV10": -0.6, "CCSD(T) on a cluster": -0.64, "HSE06-D3(BJ)": -0.8, "rev-vdW-DF2": -0.57, "RPBE": 0.25, "ωB97M-V on a cluster": -0.73}, {"member": "Cl", "r²SCAN+rVV10": -0.66, "CCSD(T) on a cluster": -0.67, "HSE06-D3(BJ)": -0.84, "rev-vdW-DF2": -0.67, "RPBE": 0.03, "ωB97M-V on a cluster": -0.76}, {"member": "H", "r²SCAN+rVV10": -0.46, "CCSD(T) on a cluster": -0.45, "HSE06-D3(BJ)": -0.64, "rev-vdW-DF2": -0.43, "RPBE": 0.14, "ωB97M-V on a cluster": -0.57}], "agreement": {"margin": 0.03, "all methods but CCSD(T) on a cluster and RPBE and ωB97M-V on a cluster": {"on_each_member's_sign": {"agree": 3, "disagree": 0}, "on_each_pair's_order": {"agree": 3, "disagree": 0}}, "all methods": {"on_each_member's_sign": {"agree": 0, "disagree": 2, "too_close_to_tell": 1}, "on_each_pair's_order": {"agree": 1, "disagree": 1, "too_close_to_tell": 1}}, "HSE06-D3(BJ) against r²SCAN+rVV10": {"on_each_member's_sign": {"agree": 3, "disagree": 0}, "on_each_pair's_order": {"agree": 3, "disagree": 0}, "mean_difference": -0.187, "mean_absolute_difference_as_percent_of_the_mean_size": 32.6, "mean_absolute_difference_in_changes_between_members_as_percent_of_their_mean_size": 10.0}, "rev-vdW-DF2 against r²SCAN+rVV10": {"on_each_member's_sign": {"agree": 3, "disagree": 0}, "on_each_pair's_order": {"agree": 3, "disagree": 0}, "mean_difference": 0.0167, "mean_absolute_difference_as_percent_of_the_mean_size": 4.1, "mean_absolute_difference_in_changes_between_members_as_percent_of_their_mean_size": 20.0}, "CCSD(T) on a cluster against r²SCAN+rVV10": {"on_each_member's_sign": {"agree": 3, "disagree": 0}, "on_each_pair's_order": {"agree": 2, "disagree": 0, "too_close_to_tell": 1}, "mean_difference": -0.0133, "mean_absolute_difference_as_percent_of_the_mean_size": 3.5, "mean_absolute_difference_in_changes_between_members_as_percent_of_their_mean_size": 25.0}, "RPBE against r²SCAN+rVV10": {"on_each_member's_sign": {"agree": 0, "disagree": 2, "too_close_to_tell": 1}, "on_each_pair's_order": {"agree": 2, "disagree": 1}, "mean_difference": 0.713, "mean_absolute_difference_as_percent_of_the_mean_size": 124.4, "mean_absolute_difference_in_changes_between_members_as_percent_of_their_mean_size": 125.0}, "ωB97M-V on a cluster against r²SCAN+rVV10": {"on_each_member's_sign": {"agree": 3, "disagree": 0}, "on_each_pair's_order": {"agree": 2, "disagree": 0, "too_close_to_tell": 1}, "mean_difference": -0.113, "mean_absolute_difference_as_percent_of_the_mean_size": 19.8, "mean_absolute_difference_in_changes_between_members_as_percent_of_their_mean_size": 15.0}}}, {"quantity": "the reaction energy, in eV", "methods_and_checks": ["Plane-wave PAW DFT on slabs in the DFT code, with no zero-point terms. A learned potential proposed the structures, r²SCAN+rVV10 converged them, and any other method is a single point on those. This sort of step missed our check against measurements. Against 3 measured activation energies of hydrides' and HCl's sticking on Si(001) and Ge(001), with zero-point terms added and the lowest of our mechanisms for each, r²SCAN+rVV10 was off by 0.33 eV on average (98% of their mean size), and too low in each. On the same structures the error was 0.26 eV (77%) in HSE06-D3(BJ), 0.21 eV (62%) in rev-vdW-DF2, 0.19 eV (57%) in RPBE. An apparent activation energy of sticking is only a rough measure of the saddle's energy from the gas. RPBE has no dispersion term, so can put a state that dispersion binds, as it does a large adsorbed molecule, far too high. The methods' agreement is therefore also counted without it. A value “on a cluster” is a hybrid's on the slab, corrected to the named method on a cluster that is cut from it, and so isn't independent of that hybrid's."], "members": [{"member": "Br", "r²SCAN+rVV10": -2.53, "CCSD(T) on a cluster": -2.66, "HSE06-D3(BJ)": -2.76, "rev-vdW-DF2": -2.3, "RPBE": -1.23, "ωB97M-V on a cluster": -2.67}, {"member": "Cl", "r²SCAN+rVV10": -2.68, "CCSD(T) on a cluster": -2.77, "HSE06-D3(BJ)": -2.88, "rev-vdW-DF2": -2.47, "RPBE": -1.54, "ωB97M-V on a cluster": -2.79}, {"member": "H", "r²SCAN+rVV10": -2.69, "CCSD(T) on a cluster": -2.76, "HSE06-D3(BJ)": -2.89, "rev-vdW-DF2": -2.51, "RPBE": -1.9, "ωB97M-V on a cluster": -2.79}], "agreement": {"margin": 0.03, "all methods but CCSD(T) on a cluster and RPBE and ωB97M-V on a cluster": {"on_each_member's_sign": {"agree": 3, "disagree": 0}, "on_each_pair's_order": {"agree": 2, "disagree": 0, "too_close_to_tell": 1}}, "all methods": {"on_each_member's_sign": {"agree": 3, "disagree": 0}, "on_each_pair's_order": {"agree": 2, "disagree": 0, "too_close_to_tell": 1}}, "HSE06-D3(BJ) against r²SCAN+rVV10": {"on_each_member's_sign": {"agree": 3, "disagree": 0}, "on_each_pair's_order": {"agree": 2, "disagree": 0, "too_close_to_tell": 1}, "mean_difference": -0.21, "mean_absolute_difference_as_percent_of_the_mean_size": 8.0, "mean_absolute_difference_in_changes_between_members_as_percent_of_their_mean_size": 18.8}, "rev-vdW-DF2 against r²SCAN+rVV10": {"on_each_member's_sign": {"agree": 3, "disagree": 0}, "on_each_pair's_order": {"agree": 2, "disagree": 0, "too_close_to_tell": 1}, "mean_difference": 0.207, "mean_absolute_difference_as_percent_of_the_mean_size": 7.8, "mean_absolute_difference_in_changes_between_members_as_percent_of_their_mean_size": 31.2}, "CCSD(T) on a cluster against r²SCAN+rVV10": {"on_each_member's_sign": {"agree": 3, "disagree": 0}, "on_each_pair's_order": {"agree": 2, "disagree": 0, "too_close_to_tell": 1}, "mean_difference": -0.0967, "mean_absolute_difference_as_percent_of_the_mean_size": 3.7, "mean_absolute_difference_in_changes_between_members_as_percent_of_their_mean_size": 37.5}, "RPBE against r²SCAN+rVV10": {"on_each_member's_sign": {"agree": 3, "disagree": 0}, "on_each_pair's_order": {"agree": 2, "disagree": 0, "too_close_to_tell": 1}, "mean_difference": 1.08, "mean_absolute_difference_as_percent_of_the_mean_size": 40.9, "mean_absolute_difference_in_changes_between_members_as_percent_of_their_mean_size": 318.7}, "ωB97M-V on a cluster against r²SCAN+rVV10": {"on_each_member's_sign": {"agree": 3, "disagree": 0}, "on_each_pair's_order": {"agree": 2, "disagree": 0, "too_close_to_tell": 1}, "mean_difference": -0.117, "mean_absolute_difference_as_percent_of_the_mean_size": 4.4, "mean_absolute_difference_in_changes_between_members_as_percent_of_their_mean_size": 25.0}}}]}